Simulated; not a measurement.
{"formula": "K3NpTi2O8", "space_group": "P-3m1", "property": "Mössbauer parameters", "of": {"nucleus": "237Np"}, "method": {"name": "r²SCAN", "program": "dft", "known_error": "In our tests its isomer shifts missed 6 measured ones by 6 mm/s on average, of a range of 92."}, "notes": ["The parameters are for atoms at rest. They are calculated with harder PAW data than usual. Velocities are for the γ ray of 59.54 keV. They are calculated without the U, on the structure and in the magnetic order that r²SCAN+U gave. The coupling is eQVzz, for the ground level's tabulated quadrupole moment Q of +3886 mb (Stone, IAEA, INDC(NDS)-0833, 2021).", "The isomer shift is against NpAl₂, from the density at the nucleus by a straight line that is fitted to the measured shifts of 6 sites. So few sites, of which only one is in a metal, make the known error itself unsure. The one of Np(VI) was missed by 16 mm/s when it was left out of the fit. We haven't compared this nucleus's calculated couplings with measured ones.", "Spin–orbit coupling is left out, which can move the gradients at and beside Np. In our tests it moved some heavy elements' by next to nothing, and Bi's in Bi₂Se₃ by over half.", "The gradients are those of the magnetic state, whose order, uneven filling of the orbitals or slight distortion can give a site a gradient or an asymmetry that the structure's symmetry forbids.", "The remaining notes are on the crystal's structure and ground state.", "The ground state's moments on neptunium are the spins alone, without the orbital moments that spin–orbit coupling brings. The real moments on neptunium, and their order, may be quite different, or they may vanish.", "With spin–orbit coupling a gap in r²SCAN+U is usually too narrow, so it needn't be nearer the real one than the gap without.", "r²SCAN+U can choose the wrong magnetic order, or give one to a crystal that really has none."], "caution": "The crystal's structure or ground state is in some doubt; see the notes after the results.", "structure": {"cell": {"a": 5.972, "c": 7.544}, "sites": [["K", "1a", 0, 0, 0], ["K", "2d", "1/3", "2/3", 0.3207], ["Np", "1b", 0, 0, 0.5], ["Ti", "2d", "1/3", "2/3", 0.7647], ["O", "2d", "1/3", "2/3", 0.9892], ["O", "6i", 0.1662, 0.8338, 0.6689]], "relaxed_in": "r²SCAN+U (U = 1 eV on Np and 1.4 eV on Ti)", "starting_structure": "a calculated one from the Alexandria database"}, "values": {"sites": {"Np": {"isomer_shift_mm_per_s": -39, "quadrupole_coupling_mm_per_s": null}}}, "ground_state": {"method": "r²SCAN+U", "program": "dft", "energy_above_hull_meV_per_atom": 81, "magnetic_order": "ferromagnetic", "kind_of_order_is_decided_in_this_method": false}, "notes_on_the_results": {"notes": ["At Np the calculation gives a quadrupole coupling eQVzz of −10.30 mm/s, from Vzz = −5.26 along c and η = 0, with Vzz in 10²¹ V/m².", "No quadrupole coupling is given as a value, since the f shell may be partly filled, and this calculation can't be relied on for which of its orbitals are filled.", "No hyperfine field is given, since at Np it usually comes mostly from the 5f electrons' orbital moment, which needs spin–orbit coupling.", "The remaining notes are on the crystal's structure and ground state.", "The magnetic order is undecided, since the lowest states are too close to rank with confidence.", "The gap depends on the order: in r²SCAN+U and on the same k-points, another state, with opposed spins and no net moment, has a gap that is 0.26 eV wider.", "The electrons with a U may settle in several states, and this is the lowest that a search found in this cell."]}, "run_times": {"this_property": ["r²SCAN single point (14 atoms, 36 k-points, spin-polarised): 23 s on 4 vCPUs (Intel Xeon).", "r²SCAN single point (14 atoms, 240 k-points, spin-polarised): 15 s on 16 vCPUs (Intel Xeon).", "r²SCAN single point with electric field gradients (14 atoms, 240 k-points, spin-polarised, 800 eV cutoff): 34 s on 16 vCPUs (Intel Xeon).", "Together these used 15 vCPU-minutes."]}}